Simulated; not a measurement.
{"material": "amorphous Si₀.₇Ba₀.₃O₁.₇ on GaN", "family": "amorphous insulators on GaN and silicon carbide", "design": {"channel": "GaN", "host": "Si", "guest": "Ba", "share": 0.3, "nitrogen": 0}, "what": "one periodic stack of amorphous Si₀.₇Ba₀.₃O₁.₇ and GaN(0001), with two interfaces", "formula": "Ba13Ga120H18N120O82Si30", "method": "Quenched from the melt with the learned potential PET-MAD, and partly relaxed in r²SCAN with the channel's inner planes held. The barriers use this stack's line-up, HSE06 edges for the channel, and dielectric-dependent PBE0 edges for the vibrating glass. The channel is two mirrored halves, whose backs are capped with hydrogen and face each other across a gap.", "check_against_measurements": {"summary": "Barriers for holes were compared with 18 photoemission values from three groups, mostly of simple oxides on GaN. A change of insulator within one group's values was 0.63 eV off, against 1.03 eV for predicting no change, but among the metal oxides alone it was hardly better than predicting no change. Barriers for electrons failed the same check (1.6 eV off, no better than no change), and oxynitrides, the interface's own dipole and the other properties are unchecked.", "properties": {"barrier for holes": {"bar": "missed, with an error in a change of 0.63 eV, where 0.5 was allowed and predicting no change gives 1.03", "least_change_taken_as_resolved": "0.65 eV"}}, "failed": {"barrier for electrons": "an error in a change of 1.63 eV, against a bar of 0.50 and 1.60 for predicting no change"}}, "known_limit": "Against 12 measured cases on GaN and SiC, ten of this method's conduction edges were within about 0.8 eV, as often high as low. MgO's was about 3 eV too low, and that of an oxide of Al and Ti 1.5 eV too high. So a change in the barrier for electrons between insulators was no better than predicting none.", "caveats": ["By our own rule, a cell is partly crystallised if its cations' strongest Bragg peak is over half a perfect crystal's. Glassy ones have 0.15 to 0.4 of it, and some lie between.", "The hybrid's gaps of these glasses can miss those of real films by about 2 eV either way. Silica's is 9.9 eV against a measured 8.9 (Afanas'ev and Stesmans, 2000), and MgO's barriers on GaN are 2.3 eV for holes and 0.1 for electrons, against a measured 1.2 and 2.8 (Supardan and colleagues, 2019)."], "against_photoemission": "This very pair wasn't compared. In the check's SiO₂ on GaN, the barrier for holes is within 0.1 eV of the median of 2 series of measurements (whose values span 1.2 eV). This design may miss by another amount.", "quench_ps": 13.8, "partly_crystallised": false, "strongest_bragg_peak_of_the_cations": 0.17, "barriers_ev": {"electrons": 2.543, "holes": 1.971}, "r2scan_gap_at_one_k_point_ev": 1.885, "largest_force_left_ev_angstrom": 0.096, "structure_from_learned_potential": {"lattice_angstrom": [[9.567, 5.524, 0.0], [-9.567, 5.524, 0.0], [0.0, 0.0, 48.377]], "sites_fractional": [["Ga", 0.9961, 0.4993, 0.5732], ["Ga", 0.1594, 0.8328, 0.5808], ["Ga", 0.9951, 0.9952, 0.5809], ["Ga", 0.1569, 0.3284, 0.5816], ["Ga", 0.3326, 0.6708, 0.5809], ["Ga", 0.3263, 0.1725, 0.58], ["Ga", 0.4956, 0.5003, 0.5811], ["Ga", 0.6632, 0.8355, 0.5804], ["Ga", 0.4968, 0.0006, 0.5783], ["Ga", 0.6561, 0.3279, 0.5773], ["Ga", 0.8286, 0.6663, 0.5793], ["Ga", 0.8289, 0.1689, 0.5811], ["N", 0.1644, 0.6676, 0.5671], ["N", 0.3289, 0.0022, 0.5685], ["N", 0.1559, 0.1642, 0.5662], ["N", 0.3261, 0.4993, 0.5686], ["N", 0.497, 0.8349, 0.5658], ["N", 0.4937, 0.3358, 0.5656], ["N", 0.6612, 0.6668, 0.5674], ["N", 0.8306, 0.0025, 0.5681], ["N", 0.6626, 0.1637, 0.5651], ["N", 0.8267, 0.4968, 0.5666], ["N", 0.9952, 0.8304, 0.5652], ["N", 0.9934, 0.3318, 0.5658], ["Ga", 0.1685, 0.6687, 0.5259], ["Ga", 0.3327, 0.0008, 0.5269], ["Ga", 0.1645, 0.1659, 0.5265], ["Ga", 0.3321, 0.4995, 0.5274], ["Ga", 0.5003, 0.8337, 0.526], ["Ga", 0.4983, 0.3338, 0.5259], ["Ga", 0.6655, 0.6666, 0.5268], ["Ga", 0.8335, 0.0004, 0.5272], ["Ga", 0.6668, 0.1657, 0.5256], ["Ga", 0.8313, 0.5, 0.5255], ["Ga", 0.9997, 0.8336, 0.526], ["Ga", 0.9993, 0.3312, 0.5256], ["N", 0.0, 0.5, 0.5131], ["N", 0.1667, 0.8333, 0.5131], ["N", 0.0, 0.0, 0.5131], ["N", 0.1667, 0.3333, 0.5131], ["N", 0.3333, 0.6667, 0.5131], ["N", 0.3333, 0.1667, 0.5131], ["N", 0.5, 0.5, 0.5131], ["N", 0.6667, 0.8333, 0.5131], ["N", 0.5, 0.0, 0.5131], ["N", 0.6667, 0.3333, 0.5131], ["N", 0.8333, 0.6667, 0.5131], ["N", 0.8333, 0.1667, 0.5131], ["Ga", 0.0, 0.5, 0.4726], ["Ga", 0.1667, 0.8333, 0.4726], ["Ga", 0.0, 0.0, 0.4726], ["Ga", 0.1667, 0.3333, 0.4726], ["Ga", 0.3333, 0.6667, 0.4726], ["Ga", 0.3333, 0.1667, 0.4726], ["Ga", 0.5, 0.5, 0.4726], ["Ga", 0.6667, 0.8333, 0.4726], ["Ga", 0.5, 0.0, 0.4726], ["Ga", 0.6667, 0.3333, 0.4726], ["Ga", 0.8333, 0.6667, 0.4726], ["Ga", 0.8333, 0.1667, 0.4726], ["N", 0.1667, 0.6667, 0.4594], ["N", 0.3333, 1.0, 0.4594], ["N", 0.1667, 0.1667, 0.4594], ["N", 0.3333, 0.5, 0.4594], ["N", 0.5, 0.8333, 0.4594], ["N", 0.5, 0.3333, 0.4594], ["N", 0.6667, 0.6667, 0.4594], ["N", 0.8333, 1.0, 0.4594], ["N", 0.6667, 0.1667, 0.4594], ["N", 0.8333, 0.5, 0.4594], ["N", 0.0, 0.8333, 0.4594], ["N", 1.0, 0.3333, 0.4594], ["Ga", 0.1667, 0.6667, 0.4189], ["Ga", 0.3333, 1.0, 0.4189], ["Ga", 0.1667, 0.1667, 0.4189], ["Ga", 0.3333, 0.5, 0.4189], ["Ga", 0.5, 0.8333, 0.4189], ["Ga", 0.5, 0.3333, 0.4189], ["Ga", 0.6667, 0.6667, 0.4189], ["Ga", 0.8333, 1.0, 0.4189], ["Ga", 0.6667, 0.1667, 0.4189], ["Ga", 0.8333, 0.5, 0.4189], ["Ga", 0.0, 0.8333, 0.4189], ["Ga", 1.0, 0.3333, 0.4189], ["N", 0.0, 0.5, 0.4057], ["N", 0.1667, 0.8333, 0.4057], ["N", 0.0, 0.0, 0.4057], ["N", 0.1667, 0.3333, 0.4057], ["N", 0.3333, 0.6667, 0.4057], ["N", 0.3333, 0.1667, 0.4057], ["N", 0.5, 0.5, 0.4057], ["N", 0.6667, 0.8333, 0.4057], ["N", 0.5, 0.0, 0.4057], ["N", 0.6667, 0.3333, 0.4057], ["N", 0.8333, 0.6667, 0.4057], ["N", 0.8333, 0.1667, 0.4057], ["Ga", 0.0, 0.5, 0.3652], ["Ga", 0.1667, 0.8333, 0.3652], ["Ga", 0.0, 0.0, 0.3652], ["Ga", 0.1667, 0.3333, 0.3652], ["Ga", 0.3333, 0.6667, 0.3652], ["Ga", 0.3333, 0.1667, 0.3652], ["Ga", 0.5, 0.5, 0.3652], ["Ga", 0.6667, 0.8333, 0.3652], ["Ga", 0.5, 0.0, 0.3652], ["Ga", 0.6667, 0.3333, 0.3652], ["Ga", 0.8333, 0.6667, 0.3652], ["Ga", 0.8333, 0.1667, 0.3652], ["N", 0.1667, 0.6667, 0.352], ["N", 0.3333, 1.0, 0.352], ["N", 0.1667, 0.1667, 0.352], ["N", 0.3333, 0.5, 0.352], ["N", 0.5, 0.8333, 0.352], ["N", 0.5, 0.3333, 0.352], ["N", 0.6667, 0.6667, 0.352], ["N", 0.8333, 1.0, 0.352], ["N", 0.6667, 0.1667, 0.352], ["N", 0.8333, 0.5, 0.352], ["N", 0.0, 0.8333, 0.352], ["N", 1.0, 0.3333, 0.352], ["H", 0.3333, 1.0, 0.3309], ["H", 0.1667, 0.1667, 0.3309], ["H", 0.3333, 0.5, 0.3309], ["H", 0.5, 0.8333, 0.3309], ["H", 0.6667, 0.6667, 0.3309], ["H", 0.6667, 0.1667, 0.3309], ["H", 0.8333, 0.5, 0.3309], ["H", 0.0, 0.8333, 0.3309], ["H", 1.0, 0.3333, 0.3309], ["Ga", 0.0044, 0.5031, 0.0003], ["Ga", 0.1715, 0.8396, 0.0013], ["Ga", 0.0061, 0.0007, 0.9989], ["Ga", 0.1691, 0.3297, 0.9973], ["Ga", 0.339, 0.6729, 0.0013], ["Ga", 0.3366, 0.1671, 0.0005], ["Ga", 0.499, 0.4978, 0.0007], ["Ga", 0.6706, 0.8298, 0.0012], ["Ga", 0.5018, 0.0028, 0.0019], ["Ga", 0.675, 0.338, 0.9961], ["Ga", 0.8345, 0.6679, 0.0026], ["Ga", 0.8331, 0.1634, 0.9994], ["N", 0.1731, 0.6705, 0.0138], ["N", 0.336, 0.0023, 0.0146], ["N", 0.169, 0.1679, 0.014], ["N", 0.3302, 0.5004, 0.0127], ["N", 0.5061, 0.8362, 0.014], ["N", 0.5073, 0.3344, 0.0119], ["N", 0.6661, 0.6625, 0.0147], ["N", 0.8369, 0.9985, 0.0126], ["N", 0.6702, 0.1715, 0.0124], ["N", 0.8349, 0.4986, 0.0135], ["N", 0.0024, 0.8364, 0.0145], ["N", 0.0021, 0.3327, 0.0112], ["Ga", 0.1675, 0.6672, 0.0538], ["Ga", 0.3332, 0.0004, 0.0542], ["Ga", 0.1666, 0.1668, 0.0534], ["Ga", 0.332, 0.4992, 0.0532], ["Ga", 0.5009, 0.8336, 0.0541], ["Ga", 0.5019, 0.3334, 0.0528], ["Ga", 0.6665, 0.6659, 0.0543], ["Ga", 0.8346, 0.9999, 0.0532], ["Ga", 0.6677, 0.1686, 0.053], ["Ga", 0.8327, 0.4987, 0.0534], ["Ga", 0.0006, 0.8347, 0.054], ["Ga", 0.0011, 0.3332, 0.0525], ["N", 0.0, 0.5, 0.0669], ["N", 0.1667, 0.8333, 0.0669], ["N", 0.0, 0.0, 0.0669], ["N", 0.1667, 0.3333, 0.0669], ["N", 0.3333, 0.6667, 0.0669], ["N", 0.3333, 0.1667, 0.0669], ["N", 0.5, 0.5, 0.0669], ["N", 0.6667, 0.8333, 0.0669], ["N", 0.5, 0.0, 0.0669], ["N", 0.6667, 0.3333, 0.0669], ["N", 0.8333, 0.6667, 0.0669], ["N", 0.8333, 0.1667, 0.0669], ["Ga", 0.0, 0.5, 0.1074], ["Ga", 0.1667, 0.8333, 0.1074], ["Ga", 0.0, 0.0, 0.1074], ["Ga", 0.1667, 0.3333, 0.1074], ["Ga", 0.3333, 0.6667, 0.1074], ["Ga", 0.3333, 0.1667, 0.1074], ["Ga", 0.5, 0.5, 0.1074], ["Ga", 0.6667, 0.8333, 0.1074], ["Ga", 0.5, 0.0, 0.1074], ["Ga", 0.6667, 0.3333, 0.1074], ["Ga", 0.8333, 0.6667, 0.1074], ["Ga", 0.8333, 0.1667, 0.1074], ["N", 0.1667, 0.6667, 0.1206], ["N", 0.3333, 1.0, 0.1206], ["N", 0.1667, 0.1667, 0.1206], ["N", 0.3333, 0.5, 0.1206], ["N", 0.5, 0.8333, 0.1206], ["N", 0.5, 0.3333, 0.1206], ["N", 0.6667, 0.6667, 0.1206], ["N", 0.8333, 1.0, 0.1206], ["N", 0.6667, 0.1667, 0.1206], ["N", 0.8333, 0.5, 0.1206], ["N", 0.0, 0.8333, 0.1206], ["N", 1.0, 0.3333, 0.1206], ["Ga", 0.1667, 0.6667, 0.1611], ["Ga", 0.3333, 1.0, 0.1611], ["Ga", 0.1667, 0.1667, 0.1611], ["Ga", 0.3333, 0.5, 0.1611], ["Ga", 0.5, 0.8333, 0.1611], ["Ga", 0.5, 0.3333, 0.1611], ["Ga", 0.6667, 0.6667, 0.1611], ["Ga", 0.8333, 1.0, 0.1611], ["Ga", 0.6667, 0.1667, 0.1611], ["Ga", 0.8333, 0.5, 0.1611], ["Ga", 0.0, 0.8333, 0.1611], ["Ga", 1.0, 0.3333, 0.1611], ["N", 0.0, 0.5, 0.1743], ["N", 0.1667, 0.8333, 0.1743], ["N", 0.0, 0.0, 0.1743], ["N", 0.1667, 0.3333, 0.1743], ["N", 0.3333, 0.6667, 0.1743], ["N", 0.3333, 0.1667, 0.1743], ["N", 0.5, 0.5, 0.1743], ["N", 0.6667, 0.8333, 0.1743], ["N", 0.5, 0.0, 0.1743], ["N", 0.6667, 0.3333, 0.1743], ["N", 0.8333, 0.6667, 0.1743], ["N", 0.8333, 0.1667, 0.1743], ["Ga", 0.0, 0.5, 0.2147], ["Ga", 0.1667, 0.8333, 0.2147], ["Ga", 0.0, 0.0, 0.2147], ["Ga", 0.1667, 0.3333, 0.2147], ["Ga", 0.3333, 0.6667, 0.2147], ["Ga", 0.3333, 0.1667, 0.2147], ["Ga", 0.5, 0.5, 0.2147], ["Ga", 0.6667, 0.8333, 0.2147], ["Ga", 0.5, 0.0, 0.2147], ["Ga", 0.6667, 0.3333, 0.2147], ["Ga", 0.8333, 0.6667, 0.2147], ["Ga", 0.8333, 0.1667, 0.2147], ["N", 0.1667, 0.6667, 0.228], ["N", 0.3333, 1.0, 0.228], ["N", 0.1667, 0.1667, 0.228], ["N", 0.3333, 0.5, 0.228], ["N", 0.5, 0.8333, 0.228], ["N", 0.5, 0.3333, 0.228], ["N", 0.6667, 0.6667, 0.228], ["N", 0.8333, 1.0, 0.228], ["N", 0.6667, 0.1667, 0.228], ["N", 0.8333, 0.5, 0.228], ["N", 0.0, 0.8333, 0.228], ["N", 1.0, 0.3333, 0.228], ["H", 0.3333, 1.0, 0.2491], ["H", 0.1667, 0.1667, 0.2491], ["H", 0.3333, 0.5, 0.2491], ["H", 0.5, 0.8333, 0.2491], ["H", 0.6667, 0.6667, 0.2491], ["H", 0.6667, 0.1667, 0.2491], ["H", 0.8333, 0.5, 0.2491], ["H", 0.0, 0.8333, 0.2491], ["H", 1.0, 0.3333, 0.2491], ["O", 0.3555, 0.7282, 0.6171], ["O", 0.8664, 0.2145, 0.7087], ["O", 0.5554, 0.2323, 0.7772], ["O", 0.5101, 0.9844, 0.7876], ["O", 0.0841, 0.2917, 0.8822], ["Ba", 0.8896, 0.454, 0.6924], ["O", 0.0658, 0.138, 0.7158], ["O", 0.043, 0.5185, 0.7925], ["O", 0.1481, 0.8224, 0.9639], ["O", 0.2052, 0.1515, 0.9169], ["O", 0.1471, 0.9059, 0.7389], ["Ba", 0.0913, 0.7425, 0.834], ["O", 0.5277, 0.0058, 0.6204], ["O", 0.8954, 0.5554, 0.8731], ["Ba", 0.63, 0.6942, 0.7568], ["O", 0.0738, 0.244, 0.8033], ["Si", 0.5004, 0.8419, 0.6313], ["Si", 0.2997, 0.1233, 0.832], ["Si", 0.7428, 0.3429, 0.9261], ["O", 0.8662, 0.0787, 0.9127], ["Ba", 0.1753, 0.0272, 0.677], ["O", 0.8935, 0.8818, 0.7649], ["O", 0.442, 0.1151, 0.8256], ["O", 0.3987, 0.7183, 0.9599], ["O", 0.9309, 0.7135, 0.7265], ["O", 0.6609, 0.4406, 0.846], ["O", 0.1695, 0.9095, 0.8923], ["O", 0.4267, 0.0854, 0.6899], ["Si", 0.4051, 0.5795, 0.815], ["Si", 0.5271, 0.2309, 0.6764], ["O", 0.2966, 0.1546, 0.8658], ["O", 0.6324, 0.8339, 0.6179], ["Si", 0.1765, 0.0596, 0.8892], ["Si", 0.2603, 0.8261, 0.8914], ["O", 0.5089, 0.6554, 0.9181], ["O", 0.2931, 0.2119, 0.615], ["Si", 0.9872, 0.575, 0.9012], ["O", 0.1461, 0.6528, 0.8892], ["O", 0.0809, 0.4434, 0.6644], ["Ba", 0.9099, 0.9646, 0.8208], ["O", 0.1277, 0.8198, 0.6179], ["O", 0.487, 0.4864, 0.6193], ["O", 0.0111, 0.1777, 0.6658], ["Si", 0.1809, 0.1567, 0.9511], ["Si", 0.2304, 0.2971, 0.7926], ["O", 0.4742, 0.5113, 0.9638], ["O", 0.1744, 0.4021, 0.7302], ["O", 0.8289, 0.704, 0.8266], ["O", 0.5591, 0.4305, 0.747], ["Si", 0.5605, 0.1362, 0.8019], ["Si", 0.7245, 0.5056, 0.8768], ["Si", 0.9821, 0.8083, 0.6286], ["Ba", 0.3664, 0.4585, 0.887], ["Ba", 0.5974, 0.0782, 0.8664], ["O", 0.347, 0.8535, 0.9192], ["Si", 0.6585, 0.3899, 0.766], ["O", 0.7042, 0.3563, 0.9572], ["O", 0.0186, 0.0223, 0.8791], ["O", 0.3173, 0.2565, 0.8145], ["Ba", 0.817, 0.8093, 0.9219], ["O", 0.0337, 0.0178, 0.9606], ["O", 0.8097, 0.9627, 0.6946], ["Ba", 0.2957, 0.6061, 0.6943], ["O", 0.9093, 0.4241, 0.9158], ["O", 0.3013, 0.5447, 0.84], ["Ba", 0.59, 0.9971, 0.7075], ["O", 0.7083, 0.1906, 0.8162], ["O", 0.1712, 0.2944, 0.9598], ["O", 0.7986, 0.189, 0.6181], ["Ba", 0.7079, 0.7393, 0.6636], ["Si", 0.1046, 0.6527, 0.7736], ["Si", 0.7483, 0.083, 0.9326], ["O", 0.4526, 0.2885, 0.6565], ["O", 0.0142, 0.5472, 0.9638], ["Si", 0.9581, 0.1354, 0.8838], ["O", 0.6959, 0.6256, 0.8847], ["Si", 0.6876, 0.5603, 0.8223], ["O", 0.3305, 0.4677, 0.7893], ["O", 0.3411, 0.2991, 0.7131], ["O", 0.7853, 0.4002, 0.7489], ["Si", 0.4261, 0.8226, 0.7784], ["O", 0.4723, 0.7343, 0.7993], ["O", 0.9644, 0.8024, 0.6614], ["O", 0.6554, 0.2153, 0.6614], ["O", 0.8637, 0.6822, 0.9652], ["O", 0.6568, 0.7839, 0.9641], ["O", 0.6976, 0.1828, 0.9175], ["Si", 0.5076, 0.4181, 0.715], ["O", 0.164, 0.7607, 0.6925], ["Si", 0.2011, 0.2741, 0.7306], ["O", 0.5386, 0.5695, 0.7056], ["Si", 0.5114, 0.6577, 0.9505], ["O", 0.469, 0.8055, 0.7475], ["Si", 0.9316, 0.123, 0.6961], ["O", 0.6664, 0.3812, 0.9006], ["O", 0.9779, 0.9471, 0.6173], ["Si", 0.3786, 0.3441, 0.6351], ["O", 0.3467, 0.8714, 0.8637], ["O", 0.2732, 0.3703, 0.655], ["O", 0.8484, 0.1018, 0.8588], ["O", 0.0145, 0.7333, 0.7788], ["O", 0.2186, 0.2298, 0.762], ["Ba", 0.0055, 0.372, 0.8393], ["Si", 0.0058, 0.684, 0.9556], ["O", 0.1559, 0.987, 0.8245], ["Si", 0.6547, 0.1746, 0.6284], ["O", 0.8073, 0.1324, 0.9624], ["Si", 0.9881, 0.8227, 0.7545], ["O", 0.9813, 0.686, 0.9218], ["O", 0.4762, 0.9909, 0.9648], ["O", 0.6928, 0.5002, 0.7915], ["O", 0.8428, 0.6676, 0.6168], ["O", 0.5055, 0.8311, 0.6641], ["O", 0.1137, 0.6386, 0.7399], ["O", 0.3182, 0.1609, 0.9634], ["O", 0.6068, 0.9314, 0.9276], ["O", 0.0921, 0.3185, 0.6165], ["Ba", 0.9341, 0.2926, 0.7616], ["O", 0.6033, 0.3624, 0.6984], ["Si", 0.1065, 0.3288, 0.6497], ["Si", 0.4547, 0.8746, 0.9434], ["Si", 0.1005, 0.7593, 0.7211], ["O", 0.6091, 0.2737, 0.613], ["O", 0.2613, 0.7661, 0.7843], ["O", 0.5504, 0.5805, 0.8225]]}, "structure_after_r2scan": {"lattice_angstrom": [[9.567, 5.524, 0.0], [-9.567, 5.524, 0.0], [0.0, 0.0, 48.377]], "sites_fractional": [["Ga", 0.9975, 0.4989, 0.5736], ["Ga", 0.1615, 0.8328, 0.5808], ["Ga", 0.9977, 0.996, 0.5808], ["Ga", 0.1592, 0.3264, 0.5807], ["Ga", 0.3347, 0.67, 0.5816], ["Ga", 0.3277, 0.1686, 0.5792], ["Ga", 0.4976, 0.4968, 0.5816], ["Ga", 0.6653, 0.834, 0.5804], ["Ga", 0.499, 0.9993, 0.5781], ["Ga", 0.6585, 0.3268, 0.5777], ["Ga", 0.8312, 0.6664, 0.5795], ["Ga", 0.8322, 0.167, 0.5811], ["N", 0.1665, 0.6669, 0.5674], ["N", 0.3312, 0.0001, 0.568], ["N", 0.1592, 0.1632, 0.5658], ["N", 0.329, 0.4987, 0.569], ["N", 0.4984, 0.8334, 0.566], ["N", 0.4961, 0.3335, 0.5657], ["N", 0.6623, 0.6648, 0.5677], ["N", 0.8322, 0.001, 0.5678], ["N", 0.665, 0.1628, 0.5653], ["N", 0.8283, 0.4964, 0.5667], ["N", 0.9974, 0.8303, 0.5652], ["N", 0.9954, 0.3317, 0.5659], ["Ga", 0.1688, 0.6687, 0.5261], ["Ga", 0.333, 0.0004, 0.5267], ["Ga", 0.1649, 0.1656, 0.5262], ["Ga", 0.3329, 0.4997, 0.5275], ["Ga", 0.5004, 0.8334, 0.5261], ["Ga", 0.4989, 0.3337, 0.526], ["Ga", 0.6656, 0.6664, 0.5269], ["Ga", 0.8336, 0.0002, 0.5271], ["Ga", 0.667, 0.1657, 0.5257], ["Ga", 0.8315, 0.5, 0.5256], ["Ga", 0.9999, 0.8337, 0.526], ["Ga", 0.9993, 0.3312, 0.5256], ["N", 0.0, 0.5, 0.5131], ["N", 0.1667, 0.8333, 0.5131], ["N", 0.0, 0.0, 0.5131], ["N", 0.1667, 0.3333, 0.5131], ["N", 0.3333, 0.6667, 0.5131], ["N", 0.3333, 0.1667, 0.5131], ["N", 0.5, 0.5, 0.5131], ["N", 0.6667, 0.8333, 0.5131], ["N", 0.5, 0.0, 0.5131], ["N", 0.6667, 0.3333, 0.5131], ["N", 0.8333, 0.6667, 0.5131], ["N", 0.8333, 0.1667, 0.5131], ["Ga", 0.0, 0.5, 0.4726], ["Ga", 0.1667, 0.8333, 0.4726], ["Ga", 0.0, 0.0, 0.4726], ["Ga", 0.1667, 0.3333, 0.4726], ["Ga", 0.3333, 0.6667, 0.4726], ["Ga", 0.3333, 0.1667, 0.4726], ["Ga", 0.5, 0.5, 0.4726], ["Ga", 0.6667, 0.8333, 0.4726], ["Ga", 0.5, 0.0, 0.4726], ["Ga", 0.6667, 0.3333, 0.4726], ["Ga", 0.8333, 0.6667, 0.4726], ["Ga", 0.8333, 0.1667, 0.4726], ["N", 0.1667, 0.6667, 0.4594], ["N", 0.3333, 1.0, 0.4594], ["N", 0.1667, 0.1667, 0.4594], ["N", 0.3333, 0.5, 0.4594], ["N", 0.5, 0.8333, 0.4594], ["N", 0.5, 0.3333, 0.4594], ["N", 0.6667, 0.6667, 0.4594], ["N", 0.8333, 1.0, 0.4594], ["N", 0.6667, 0.1667, 0.4594], ["N", 0.8333, 0.5, 0.4594], ["N", 0.0, 0.8333, 0.4594], ["N", 1.0, 0.3333, 0.4594], ["Ga", 0.1667, 0.6667, 0.4189], ["Ga", 0.3333, 1.0, 0.4189], ["Ga", 0.1667, 0.1667, 0.4189], ["Ga", 0.3333, 0.5, 0.4189], ["Ga", 0.5, 0.8333, 0.4189], ["Ga", 0.5, 0.3333, 0.4189], ["Ga", 0.6667, 0.6667, 0.4189], ["Ga", 0.8333, 1.0, 0.4189], ["Ga", 0.6667, 0.1667, 0.4189], ["Ga", 0.8333, 0.5, 0.4189], ["Ga", 0.0, 0.8333, 0.4189], ["Ga", 1.0, 0.3333, 0.4189], ["N", 0.0, 0.5, 0.4057], ["N", 0.1667, 0.8333, 0.4057], ["N", 0.0, 0.0, 0.4057], ["N", 0.1667, 0.3333, 0.4057], ["N", 0.3333, 0.6667, 0.4057], ["N", 0.3333, 0.1667, 0.4057], ["N", 0.5, 0.5, 0.4057], ["N", 0.6667, 0.8333, 0.4057], ["N", 0.5, 0.0, 0.4057], ["N", 0.6667, 0.3333, 0.4057], ["N", 0.8333, 0.6667, 0.4057], ["N", 0.8333, 0.1667, 0.4057], ["Ga", 0.0, 0.5, 0.3652], ["Ga", 0.1667, 0.8333, 0.3652], ["Ga", 0.0, 0.0, 0.3652], ["Ga", 0.1667, 0.3333, 0.3652], ["Ga", 0.3333, 0.6667, 0.3652], ["Ga", 0.3333, 0.1667, 0.3652], ["Ga", 0.5, 0.5, 0.3652], ["Ga", 0.6667, 0.8333, 0.3652], ["Ga", 0.5, 0.0, 0.3652], ["Ga", 0.6667, 0.3333, 0.3652], ["Ga", 0.8333, 0.6667, 0.3652], ["Ga", 0.8333, 0.1667, 0.3652], ["N", 0.1667, 0.6667, 0.352], ["N", 0.3333, 1.0, 0.352], ["N", 0.1667, 0.1667, 0.352], ["N", 0.3333, 0.5, 0.352], ["N", 0.5, 0.8333, 0.352], ["N", 0.5, 0.3333, 0.352], ["N", 0.6667, 0.6667, 0.352], ["N", 0.8333, 1.0, 0.352], ["N", 0.6667, 0.1667, 0.352], ["N", 0.8333, 0.5, 0.352], ["N", 0.0, 0.8333, 0.352], ["N", 1.0, 0.3333, 0.352], ["H", 0.3333, 1.0, 0.3309], ["H", 0.1667, 0.1667, 0.3309], ["H", 0.3333, 0.5, 0.3309], ["H", 0.5, 0.8333, 0.3309], ["H", 0.6667, 0.6667, 0.3309], ["H", 0.6667, 0.1667, 0.3309], ["H", 0.8333, 0.5, 0.3309], ["H", 0.0, 0.8333, 0.3309], ["H", 1.0, 0.3333, 0.3309], ["Ga", 0.0042, 0.5035, 0.0002], ["Ga", 0.1712, 0.8391, 0.0012], ["Ga", 0.0059, 0.0008, 0.999], ["Ga", 0.1693, 0.3299, 0.9974], ["Ga", 0.3395, 0.6727, 0.0016], ["Ga", 0.3363, 0.1667, 0.0008], ["Ga", 0.4995, 0.498, 0.001], ["Ga", 0.6711, 0.8301, 0.0015], ["Ga", 0.5018, 0.0027, 0.0021], ["Ga", 0.6747, 0.338, 0.9958], ["Ga", 0.8346, 0.6681, 0.0026], ["Ga", 0.8334, 0.1636, 0.9992], ["N", 0.1733, 0.6704, 0.0137], ["N", 0.3358, 0.0019, 0.0146], ["N", 0.169, 0.1681, 0.0141], ["N", 0.3306, 0.5004, 0.0128], ["N", 0.5064, 0.8364, 0.0141], ["N", 0.5073, 0.3342, 0.0119], ["N", 0.6666, 0.6627, 0.0149], ["N", 0.8373, 0.9993, 0.0126], ["N", 0.6706, 0.1717, 0.0122], ["N", 0.8345, 0.4985, 0.0134], ["N", 0.0029, 0.8367, 0.0145], ["N", 0.0023, 0.3331, 0.0111], ["Ga", 0.1675, 0.6673, 0.0538], ["Ga", 0.333, 0.0003, 0.0542], ["Ga", 0.1665, 0.1668, 0.0535], ["Ga", 0.3319, 0.4992, 0.0533], ["Ga", 0.5009, 0.8338, 0.0542], ["Ga", 0.502, 0.3333, 0.0528], ["Ga", 0.6666, 0.6659, 0.0544], ["Ga", 0.8347, 0.0002, 0.0532], ["Ga", 0.6679, 0.1689, 0.0529], ["Ga", 0.8325, 0.4987, 0.0534], ["Ga", 0.0006, 0.8348, 0.054], ["Ga", 0.001, 0.3333, 0.0525], ["N", 0.0, 0.5, 0.0669], ["N", 0.1667, 0.8333, 0.0669], ["N", 0.0, 0.0, 0.0669], ["N", 0.1667, 0.3333, 0.0669], ["N", 0.3333, 0.6667, 0.0669], ["N", 0.3333, 0.1667, 0.0669], ["N", 0.5, 0.5, 0.0669], ["N", 0.6667, 0.8333, 0.0669], ["N", 0.5, 0.0, 0.0669], ["N", 0.6667, 0.3333, 0.0669], ["N", 0.8333, 0.6667, 0.0669], ["N", 0.8333, 0.1667, 0.0669], ["Ga", 0.0, 0.5, 0.1074], ["Ga", 0.1667, 0.8333, 0.1074], ["Ga", 0.0, 0.0, 0.1074], ["Ga", 0.1667, 0.3333, 0.1074], ["Ga", 0.3333, 0.6667, 0.1074], ["Ga", 0.3333, 0.1667, 0.1074], ["Ga", 0.5, 0.5, 0.1074], ["Ga", 0.6667, 0.8333, 0.1074], ["Ga", 0.5, 0.0, 0.1074], ["Ga", 0.6667, 0.3333, 0.1074], ["Ga", 0.8333, 0.6667, 0.1074], ["Ga", 0.8333, 0.1667, 0.1074], ["N", 0.1667, 0.6667, 0.1206], ["N", 0.3333, 1.0, 0.1206], ["N", 0.1667, 0.1667, 0.1206], ["N", 0.3333, 0.5, 0.1206], ["N", 0.5, 0.8333, 0.1206], ["N", 0.5, 0.3333, 0.1206], ["N", 0.6667, 0.6667, 0.1206], ["N", 0.8333, 1.0, 0.1206], ["N", 0.6667, 0.1667, 0.1206], ["N", 0.8333, 0.5, 0.1206], ["N", 0.0, 0.8333, 0.1206], ["N", 1.0, 0.3333, 0.1206], ["Ga", 0.1667, 0.6667, 0.1611], ["Ga", 0.3333, 1.0, 0.1611], ["Ga", 0.1667, 0.1667, 0.1611], ["Ga", 0.3333, 0.5, 0.1611], ["Ga", 0.5, 0.8333, 0.1611], ["Ga", 0.5, 0.3333, 0.1611], ["Ga", 0.6667, 0.6667, 0.1611], ["Ga", 0.8333, 1.0, 0.1611], ["Ga", 0.6667, 0.1667, 0.1611], ["Ga", 0.8333, 0.5, 0.1611], ["Ga", 0.0, 0.8333, 0.1611], ["Ga", 1.0, 0.3333, 0.1611], ["N", 0.0, 0.5, 0.1743], ["N", 0.1667, 0.8333, 0.1743], ["N", 0.0, 0.0, 0.1743], ["N", 0.1667, 0.3333, 0.1743], ["N", 0.3333, 0.6667, 0.1743], ["N", 0.3333, 0.1667, 0.1743], ["N", 0.5, 0.5, 0.1743], ["N", 0.6667, 0.8333, 0.1743], ["N", 0.5, 0.0, 0.1743], ["N", 0.6667, 0.3333, 0.1743], ["N", 0.8333, 0.6667, 0.1743], ["N", 0.8333, 0.1667, 0.1743], ["Ga", 0.0, 0.5, 0.2147], ["Ga", 0.1667, 0.8333, 0.2147], ["Ga", 0.0, 0.0, 0.2147], ["Ga", 0.1667, 0.3333, 0.2147], ["Ga", 0.3333, 0.6667, 0.2147], ["Ga", 0.3333, 0.1667, 0.2147], ["Ga", 0.5, 0.5, 0.2147], ["Ga", 0.6667, 0.8333, 0.2147], ["Ga", 0.5, 0.0, 0.2147], ["Ga", 0.6667, 0.3333, 0.2147], ["Ga", 0.8333, 0.6667, 0.2147], ["Ga", 0.8333, 0.1667, 0.2147], ["N", 0.1667, 0.6667, 0.228], ["N", 0.3333, 1.0, 0.228], ["N", 0.1667, 0.1667, 0.228], ["N", 0.3333, 0.5, 0.228], ["N", 0.5, 0.8333, 0.228], ["N", 0.5, 0.3333, 0.228], ["N", 0.6667, 0.6667, 0.228], ["N", 0.8333, 1.0, 0.228], ["N", 0.6667, 0.1667, 0.228], ["N", 0.8333, 0.5, 0.228], ["N", 0.0, 0.8333, 0.228], ["N", 1.0, 0.3333, 0.228], ["H", 0.3333, 1.0, 0.2491], ["H", 0.1667, 0.1667, 0.2491], ["H", 0.3333, 0.5, 0.2491], ["H", 0.5, 0.8333, 0.2491], ["H", 0.6667, 0.6667, 0.2491], ["H", 0.6667, 0.1667, 0.2491], ["H", 0.8333, 0.5, 0.2491], ["H", 0.0, 0.8333, 0.2491], ["H", 1.0, 0.3333, 0.2491], ["O", 0.3609, 0.7244, 0.6181], ["O", 0.8885, 0.2156, 0.7088], ["O", 0.567, 0.2271, 0.7786], ["O", 0.5442, 0.9925, 0.7973], ["O", 0.0832, 0.2869, 0.8817], ["Ba", 0.8937, 0.4377, 0.6886], ["O", 0.0848, 0.1391, 0.7158], ["O", 0.0707, 0.5487, 0.7958], ["O", 0.1474, 0.8219, 0.9638], ["O", 0.2066, 0.1512, 0.9172], ["O", 0.1364, 0.893, 0.7327], ["Ba", 0.0936, 0.7469, 0.8357], ["O", 0.5298, 0.0043, 0.6201], ["O", 0.8954, 0.5572, 0.8731], ["Ba", 0.6333, 0.6873, 0.7576], ["O", 0.0785, 0.2424, 0.8023], ["Si", 0.5068, 0.8431, 0.6316], ["Si", 0.3083, 0.1293, 0.833], ["Si", 0.7394, 0.3421, 0.9255], ["O", 0.8645, 0.0775, 0.9116], ["Ba", 0.1882, 0.021, 0.6789], ["O", 0.8968, 0.8802, 0.7631], ["O", 0.453, 0.125, 0.8281], ["O", 0.4002, 0.7183, 0.9601], ["O", 0.9207, 0.6842, 0.7305], ["O", 0.6669, 0.4415, 0.8444], ["O", 0.177, 0.911, 0.8926], ["O", 0.4404, 0.0798, 0.693], ["Si", 0.4197, 0.575, 0.815], ["Si", 0.534, 0.221, 0.6774], ["O", 0.3001, 0.159, 0.8668], ["O", 0.6372, 0.8336, 0.6179], ["Si", 0.1799, 0.059, 0.8896], ["Si", 0.2622, 0.8224, 0.8917], ["O", 0.5141, 0.6577, 0.9185], ["O", 0.2997, 0.196, 0.615], ["Si", 0.9848, 0.5745, 0.9013], ["O", 0.145, 0.6504, 0.8902], ["O", 0.0848, 0.4281, 0.6612], ["Ba", 0.9201, 0.9655, 0.8182], ["O", 0.1338, 0.8244, 0.618], ["O", 0.4922, 0.4724, 0.6196], ["O", 0.0188, 0.1627, 0.6657], ["Si", 0.1799, 0.1557, 0.9512], ["Si", 0.2374, 0.2982, 0.7927], ["O", 0.4754, 0.5115, 0.9641], ["O", 0.2059, 0.4103, 0.7271], ["O", 0.8393, 0.7031, 0.8252], ["O", 0.5753, 0.4253, 0.7467], ["Si", 0.5791, 0.1502, 0.8062], ["Si", 0.7233, 0.5043, 0.8755], ["Si", 0.9879, 0.8128, 0.6286], ["Ba", 0.3681, 0.4463, 0.8898], ["Ba", 0.6003, 0.0533, 0.8671], ["O", 0.3497, 0.8515, 0.9194], ["Si", 0.6729, 0.3794, 0.7651], ["O", 0.6998, 0.3547, 0.9566], ["O", 0.0208, 0.0171, 0.8798], ["O", 0.3247, 0.2606, 0.8148], ["Ba", 0.8094, 0.8043, 0.9209], ["O", 0.0322, 0.0181, 0.9607], ["O", 0.8242, 0.9586, 0.6967], ["Ba", 0.3027, 0.5982, 0.6883], ["O", 0.907, 0.4236, 0.9158], ["O", 0.3339, 0.5367, 0.8426], ["Ba", 0.6147, 0.0045, 0.7107], ["O", 0.7251, 0.2194, 0.8217], ["O", 0.1725, 0.2947, 0.96], ["O", 0.8023, 0.1809, 0.6184], ["Ba", 0.7178, 0.7449, 0.6642], ["Si", 0.1345, 0.6808, 0.7761], ["Si", 0.7506, 0.0852, 0.9322], ["O", 0.4491, 0.2656, 0.6571], ["O", 0.0108, 0.5472, 0.9637], ["Si", 0.9597, 0.1296, 0.883], ["O", 0.6896, 0.6213, 0.8831], ["Si", 0.7041, 0.5561, 0.8193], ["O", 0.3276, 0.4691, 0.7893], ["O", 0.3595, 0.2922, 0.7131], ["O", 0.7878, 0.3734, 0.7465], ["Si", 0.4551, 0.8409, 0.7829], ["O", 0.4811, 0.7338, 0.8021], ["O", 0.9722, 0.8083, 0.6614], ["O", 0.6595, 0.204, 0.6616], ["O", 0.8626, 0.6839, 0.9652], ["O", 0.6578, 0.7842, 0.9645], ["O", 0.6963, 0.1821, 0.9171], ["Si", 0.5238, 0.416, 0.7147], ["O", 0.1246, 0.7019, 0.6919], ["Si", 0.2218, 0.2757, 0.7297], ["O", 0.5505, 0.5662, 0.7055], ["Si", 0.513, 0.6581, 0.9509], ["O", 0.5086, 0.8364, 0.7523], ["Si", 0.9474, 0.1184, 0.6969], ["O", 0.6652, 0.3821, 0.8999], ["O", 0.9794, 0.9485, 0.6171], ["Si", 0.3838, 0.328, 0.635], ["O", 0.3463, 0.8614, 0.8638], ["O", 0.2772, 0.3557, 0.6542], ["O", 0.853, 0.0918, 0.8574], ["O", 0.0459, 0.7639, 0.7795], ["O", 0.232, 0.235, 0.7618], ["Ba", 0.001, 0.3656, 0.8391], ["Si", 0.0039, 0.6847, 0.9554], ["O", 0.1651, 0.9928, 0.8255], ["Si", 0.6601, 0.1709, 0.6283], ["O", 0.8111, 0.1354, 0.9619], ["Si", 0.9914, 0.8199, 0.7534], ["O", 0.9786, 0.6861, 0.9217], ["O", 0.4774, 0.9904, 0.965], ["O", 0.7273, 0.4957, 0.7898], ["O", 0.8493, 0.6703, 0.6169], ["O", 0.5155, 0.8368, 0.6643], ["O", 0.132, 0.6454, 0.7431], ["O", 0.316, 0.1582, 0.9638], ["O", 0.6094, 0.9322, 0.9278], ["O", 0.0914, 0.2906, 0.6154], ["Ba", 0.9867, 0.3367, 0.7595], ["O", 0.6161, 0.3614, 0.6968], ["Si", 0.1097, 0.3094, 0.6483], ["Si", 0.4573, 0.8745, 0.9437], ["Si", 0.0858, 0.7314, 0.7211], ["O", 0.6246, 0.2798, 0.614], ["O", 0.2913, 0.7966, 0.7853], ["O", 0.5669, 0.5719, 0.814]]}, "definitions": "The barrier for holes is the channel's valence edge less the insulator's, and that for electrons is the insulator's conduction edge less the channel's. By our own rule, the glass's valence edge passes over one filled level for every 20 anions, which in oxides usually puts it 0.2 to 0.7 eV under the highest, and with nitrogen can put it further. Its conduction edge passes over up to as many empty levels that are spread over fewer than ten atoms.", "run_times": ["r²SCAN and HSE06 on the channel's crystal (4 atoms): 11 s on 16 vCPUs (Intel Xeon).", "melt, quench and vibrations of the glass with PET-MAD, 6 runs (108 atoms): 2,152 to 2,339 s each on 4 vCPUs (AMD EPYC).", "r²SCAN relaxation of the glass in the DFT code, 6 runs (108 atoms): 234 to 599 s each on 16 vCPUs (AMD EPYC).", "levels of the glass in the DFT code, once with HSE06 and twice with dielectric-dependent PBE0, 6 runs (108 atoms): 282 to 669 s each on 16 vCPUs (AMD EPYC, Intel Xeon).", "melt and quench of the insulator on the channel with PET-MAD, 10 runs (293 atoms): 601 to 5,399 s each on 16 vCPUs (AMD EPYC, Intel Xeon).", "r²SCAN relaxation of the stack in the DFT code, 10 runs (383 atoms): 411 to 1,844 s each on 16 vCPUs (AMD EPYC, Intel Xeon)."]}